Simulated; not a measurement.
{"formula": "NiIr2InB", "space_group": "P4/mmm", "property": "Mössbauer parameters", "of": {"nucleus": "193Ir"}, "method": {"name": "r²SCAN", "program": "dft", "known_error": "These runs use's own PAW data, which differ from the ground state's."}, "notes": ["Spin–orbit coupling is left out, which can move the gradients at and beside Ir and In. In our tests it moved some heavy elements' by next to nothing, and Bi's in Bi₂Se₃ by over half."], "values": {"sites": {"Ir": {"isomer_shift_mm_per_s": -1.08, "quadrupole_splitting_mm_per_s": -3.18, "Vzz_1e21_V_per_m2": -20.4, "asymmetry": 0.26, "Vzz_axis": "at right angles to c (towards a neighbouring B)"}}}, "structure": {"cell": {"a": 4.123, "c": 3.947}, "sites": [["Ni", "1a", 0, 0, 0], ["Ir", "2e", 0, 0.5, 0.5], ["In", "1c", 0.5, 0.5, 0], ["B", "1b", 0, 0, 0.5]], "relaxed_in": "r²SCAN", "starting_structure": "a calculated one from the Alexandria database"}, "ground_state": {"method": "r²SCAN", "program": "dft", "energy_above_hull_meV_per_atom": 56, "magnetic_order": "none"}, "notes_on_the_results": {"notes": ["The parameters are for atoms at rest. Velocities are for the γ ray of 73 keV. The splitting has the sign of eQVzz, for the ground level's tabulated quadrupole moment Q of +751 mb (Stone, IAEA, INDC(NDS)-0833, 2021).", "By Löwdin's projections in the DFT code, Ir's d orbitals hold 8.05 electrons, and dxy + dx²−y² − (dxz + dyz)/2 − dz² is +0.41, with z along the axis of Vzz. These counts move charge from anions to cations, so they compare only between sites with like neighbours, and to about 0.03 electron. A positive imbalance makes Vzz more positive, but uneven p orbitals, which aren't counted, often outweigh it.", "The isomer shift is against Ir metal, from the density at the nucleus by a straight line that is fitted to the measured shifts of 7 sites. So few sites make the known error itself unsure, and five of them are complex ions, which we calculated in salts of our own choice."]}, "run_times": {"this_property": ["r²SCAN single point with electric field gradients (5 atoms, 5,600 k-points): 20 s on 4 vCPUs (Intel Xeon).", "r²SCAN single point with electric field gradients on a coarser k-mesh as a check (5 atoms, 2,662 k-points): 28 s on 4 vCPUs (Intel Xeon).", "r²SCAN single point (5 atoms, 1,296 k-points): 14 s on 4 vCPUs (AMD EPYC).", "Together these used 4.1 vCPU-minutes."]}}